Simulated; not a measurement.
{"formula": "NaLiSn2S4", "space_group": "Fmm2", "property": "relaxed structure and formation energy", "method": {"name": "r²SCAN", "program": "dft", "known_error": "On compounds other than oxides and halides in our tests, it missed measured formation enthalpies by 0.06 eV per atom and volumes by 1.6% on average. Its competing phases and elements may have used any of our builds. Put on one zero, their energies agreed within 0.13 meV per atom in nine of ten, but about one magnetic run in fifty ended in another state."}, "notes": ["A learned potential took the relaxation's first steps, and DFT finished it. No distortion of lower symmetry was looked for, except any that an order of spins or orbitals brings, so the crystal may be unstable against one.", "The values with spin–orbit coupling rest on a further run, with no atom moved. All the others leave it out.", "The hull is built from a list of measured and predicted phases of these elements, in the same method. Most of those were relaxed by a learned potential and then loosely by DFT, which in a few left the potential's cell as it was.", "The states at the Fermi level are averaged over about 0.1 eV.", "A label such as S1 counts that element's sites, in the structure's order.", "The formation energy is relative to bcc Na, bcc Li, grey Sn and orthorhombic S₈.", "Our list of phases has no other structure of this formula, so none was compared."], "structure": {"cell": {"a": 7.88, "b": 10.04, "c": 9.023}, "sites": [["Na", "4a", 0, 0, 0], ["Li", "4a", 0, 0, 0.454], ["Sn", "8b", 0.25, 0.25, 0.2149], ["S", "8c", 0, 0.2334, 0.5361], ["S", "8d", 0.2401, 0, 0.2841]], "relaxed_in": "r²SCAN", "before_relaxation": {"source": "a calculated one from the Alexandria database", "space_group": "Fmm2", "cell": {"a": 7.964, "b": 10.101, "c": 9.076}, "sites": [["Na", "4a", 0, 0, 0], ["Li", "4a", 0, 0, 0.4544], ["Sn", "8b", 0.25, 0.25, 0.2154], ["S", "8c", 0, 0.2325, 0.5358], ["S", "8d", 0.2391, 0, 0.2861]]}}, "values": {"formation_energy_eV_per_atom": -0.815, "energy_above_hull_meV_per_atom": 91, "cohesive_energy_eV_per_atom": 3.44, "band_gap_eV": 0.0, "states_at_fermi_level_per_eV_per_atom": 0.14, "unenhanced_sommerfeld_coefficient_mJ_per_K2_per_mol_of_atoms": 0.32, "density_g_per_cm3": 3.68, "volume_Å3_per_atom": 22.31, "magnetic_order": "none", "formation_energy_with_spin_orbit_eV_per_atom": -0.811, "band_gap_with_spin_orbit_eV": 0.0, "states_at_fermi_level_with_spin_orbit_per_eV_per_atom": 0.14, "dimensions_of_bonding": 3, "is_polar": true, "nearest_neighbours_Å": {"Li–S": 2.43, "Sn–S": 2.55, "Na–S": 2.7}, "neighbours": {"Na": "6 S (2 at 2.70, 2 at 2.83 and 2 at 3.19 Å) [NaS₆ octahedron, uneven bonds, angles 73 to 97°]", "Li": "4 S (2 at 2.43 and 2 at 2.46 Å) [LiS₄, with angles of 101, 102 and 145°]", "Sn": "4 S (2 at 2.55 and 2 at 2.59 Å) [SnS₄, with angles of 96, 101, 102 and 152°]", "S1": "1 Li at 2.46 Å, 2 Sn at 2.55 Å and 1 Na at 2.70 Å", "S2": "1 Li at 2.43 Å, 2 Sn at 2.59 Å and 2 Na at 2.83 and 3.19 Å"}, "shortest_distances_of_other_pairs_Å": {"Na–Sn": 3.73, "Li–Sn": 3.85, "Sn–Sn": 3.94, "Na–Li": 3.96}, "lowest_mixture_of_other_formulas": [{"formula": "Na3LiSn2S6", "space_group": "C2/m", "share_of_atoms": 0.5, "formation_energy_eV_per_atom": -1.041, "structure_is_from": "our own calculations"}, {"formula": "SnS", "space_group": "Pnma", "share_of_atoms": 0.25, "formation_energy_eV_per_atom": -0.488, "structure_is_from": "the Materials Project"}, {"formula": "Li2SnS3", "space_group": "Cc", "share_of_atoms": 0.25, "formation_energy_eV_per_atom": -1.052, "structure_is_by_analogy": true}], "energy_above_that_mixture_meV_per_atom": 91}, "notes_on_the_results": {"notes": ["Through its 6 S, Na shares edges with 1 Li and 4 Sn, and corners with 4 Na (Na–S–Na 170°), 4 Li and 4 Sn. Through its 4 S, Li shares an edge with 1 Na, and corners with 4 Na and 8 Sn. Through its 4 S, Sn shares edges with 2 Na, and corners with 2 Na, 4 Li and 4 Sn (Sn–S–Sn 101 to 152°).", "The Li₂SnS₃ in the mixture lies 8 meV per atom below a measured form, which is in space group C2/c (COD 4002128).", "No moments survive from a start with parallel spins.", "Its electrons could fill whole bands, but these overlap the next by at least 0.90 eV."]}, "run_times": {"relaxation_and_ground_state": ["The learned potential PET-MAD, first guess at the structure, which DFT may not use (8 atoms): 13 s on 4 vCPUs (Intel Xeon).", "r²SCAN single point, 4 runs (8 atoms): from 12 s (6×6×6 k-mesh, light settings) to 43 s (576 k-points) on 4 vCPUs (Intel Xeon), summing to 83 s.", "r²SCAN relaxation (8 atoms, 245 k-points, 9 steps): 13 s on 16 vCPUs (Intel Xeon).", "r²SCAN single point with band energies (8 atoms, 288 k-points, bands at 239 k-points): 19 s on 16 vCPUs (Intel Xeon).", "r²SCAN single point with density of states (8 atoms, 5×5×5 k-mesh, 10×10×10 k-mesh for the density of states): 13 s on 16 vCPUs (Intel Xeon).", "r²SCAN+SOC single point with density of states (8 atoms, 5×5×5 k-mesh, 10×10×10 k-mesh for the density of states): 16 s on 16 vCPUs (AMD EPYC).", "Together these used 23 vCPU-minutes."]}}